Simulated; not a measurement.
{"formula": "LiCeO2", "space_group": "P2_1/c", "property": "surface energy and band edges", "of": {"face": "(0 1 0)", "termination": "Ce, with LiO at 0.40 Å beneath it as cut"}, "method": {"name": "r²SCAN+U (U = 1 eV on Ce) on a slab", "program": "dft"}, "notes": ["The cut breaks 18.1 Ce–O (2.49 to 2.55 Å) and 6.0 Li–O (1.91 Å) bonds per nm², for the two new faces together.", "In the slab, the orbitals that have a U started from the crystal's own filling. The free atoms were slightly shaken. The outer ions' other fillings weren't searched, and one may lie lower.", "The slab is bare and stoichiometric. A learned potential (PET-OMat) chose its cut and starting positions, from which r²SCAN+U relaxed it.", "The remaining notes are on the crystal's structure and ground state.", "In our tests on UO₂, CeO₂ and CeF₃, the gap in r²SCAN+U was about 1 to 3 eV too narrow (against the measured gaps in Chen and Kaltsoyannis, J. Phys. Chem. C 126, 11426, 2022; Lukens et al., Chemical Science, 2023; and Itoh et al., Journal of Luminescence, 2009).", "r²SCAN+U can choose the wrong magnetic order, or give one to a crystal that really has none."], "caution": "Some of these results are doubtful; see the notes after them.", "values": {"surface_energy_J_per_m2": null, "ionisation_energy_eV": null, "electron_affinity_eV": null}, "structure": {"cell": {"a": 5.815, "b": 6.126, "c": 5.837, "beta": 102.11}, "sites": [["Li", "4e", 0.1671, 0.1404, 0.1897], ["Ce", "4e", 0.2969, 0.5714, 0.1942], ["O", "4e", 0.0725, 0.6316, 0.7996], ["O", "4e", 0.4095, 0.2409, 0.9853]], "relaxed_in": "r²SCAN+U (U = 1 eV on Ce)", "starting_structure": "a calculated one from the Materials Project", "slab": {"atoms": 32, "thickness_A": 12.3, "surface_cell": {"a": 5.81, "b": 5.84, "gamma": 77.9}}}, "ground_state": {"method": "r²SCAN+U", "program": "dft", "energy_above_hull_meV_per_atom": 12, "magnetic_order": "ferromagnetic", "kind_of_order_is_decided_in_this_method": false}, "notes_on_the_results": {"notes": ["The slab, or the cell that it's set against, may not have kept the crystal's state of spins and orbitals, since the slab has under a quarter of that cell's gap. So its figures are unreliable, and none is given as a value.", "The remaining notes are on the crystal's structure and ground state.", "The magnetic order is undecided, since the lowest states are too close to rank with confidence.", "The gap depends on the order: in r²SCAN+U and on the same k-points, another state, with opposed spins and no net moment, has a gap that is 0.12 eV wider."], "on_the_method": {"known_error": "None applies, since it gives no value."}}, "run_times": {"this_property": ["The learned potential PET-OMat, first guess at the structure, which DFT may not use (16 atoms): 10 s on 4 vCPUs (Intel Xeon).", "The learned potential PET-OMat, screening and relaxations of candidate slabs, 3 runs (at most 96 atoms): from 65 s (1 face) to 5.8 min (14 faces) on 16 vCPUs, summing to 8.5 min.", "r²SCAN+U relaxation in a fixed cell, with its SCF unconverged, 4 runs (spin-polarised, cell with vacuum): from 5.2 min (32 atoms, 9 k-points) to 50 min (80 atoms, 6 k-points) on 16 vCPUs, summing to 90 min.", "r²SCAN+U relaxation in a fixed cell, with its SCF unconverged (48 atoms, 9 k-points, spin-polarised, cell with vacuum): 3.0 h on 32 vCPUs (Intel Xeon).", "r²SCAN+U relaxation in a fixed cell, 4 runs (spin-polarised): from 5.8 min (16 atoms, 88 k-points, 5 steps) to 47 min (32 atoms, 49 k-points, cell with vacuum, 4 steps) on 16 vCPUs, summing to 90 min.", "r²SCAN+U relaxation in a fixed cell (80 atoms, 6 k-points, spin-polarised, cell with vacuum, 8 steps): 3.3 h on 32 vCPUs (Intel Xeon).", "r²SCAN+U single point (16 atoms, 4×4×4 k-mesh, spin-polarised): 2.5 min on 4 vCPUs (Intel Xeon).", "r²SCAN+U single point, 5 runs (spin-polarised): from 35 s (16 atoms, 88 k-points) to 38 min (32 atoms, 100 k-points, cell with vacuum) on 16 vCPUs (Intel Xeon), summing to 70 min.", "r²SCAN+U relaxation in a fixed cell, unfinished (128 atoms, 8 k-points, spin-polarised, cell with vacuum): 5.0 h on 32 vCPUs (Intel Xeon).", "r²SCAN+U single point with band energies (16 atoms, 40 k-points, bands at 1 k-point, spin-polarised): 90 s on 4 vCPUs (Intel Xeon).", "HSE06 single point with band energies (16 atoms, 40 k-points, bands at 3 k-points, spin-polarised): 6.5 min on 16 vCPUs (Intel Xeon).", "Together these used 430 vCPU-hours.", "These runs were for 3 cuts of its faces together."]}}